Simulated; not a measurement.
{"formula": "In2ZrCl5F", "space_group": "I4mm", "property": "effective masses", "method": {"name": "r²SCAN+rVV10 without spin–orbit coupling or phonons, as the bare bands' conductivity masses, averaged over each edge's carriers at 300 K", "program": "The DFT code and BoltzTraP2 26.3.1", "known_error": "In our tests against HSE06 with spin–orbit coupling, r²SCAN's mean masses were 8% off for the electrons of 12 semiconductors and 13% off for the holes of nine, which were mostly too light."}, "notes": ["A carrier's mass is the harmonic mean over directions.", "The distance to the next band is the least at one k-point, among the states within 0.1 eV of the edge.", "Coordinates of k are in the reciprocal axes of the conventional cell.", "The remaining notes are on the crystal's structure and ground state.", "The gap of a halide in r²SCAN+rVV10 is typically 25 to 35% too narrow, by our tests."], "caution": "The crystal's structure or ground state is in some doubt; see the notes after the results.", "structure": {"cell": {"a": 7.037, "c": 9.509}, "sites": [["In", "4b", 0, 0.5, 0], ["Zr", "2a", 0, 0, 0.2342], ["Cl", "2a", 0, 0, 0.9733], ["Cl", "8c", 0.2491, 0.2491, 0.2233], ["F", "2a", 0, 0, 0.4389]], "relaxed_in": "r²SCAN+rVV10", "starting_structure": "a calculated one from the Alexandria database"}, "values": {"electron_mass_mₑ": 1.8, "electron_masses_by_direction_mₑ": {"in the ab plane": 1.3, "along c": 7.4}, "electron_density_of_states_mass_mₑ": 2.2, "effective_density_of_conduction_states_at_300_K_per_cm3": 8.4e+19, "conduction_bottom_at": "Γ", "distance_to_the_next_conduction_band_eV": 0.5, "hole_mass_mₑ": 0.7, "hole_masses_by_direction_mₑ": {"in the ab plane": 1.1, "along c": 0.4}, "hole_density_of_states_mass_mₑ": 0.77, "effective_density_of_valence_states_at_300_K_per_cm3": 1.7e+19, "valence_top_at": "zone-boundary point k = (0, 0, 1)", "distance_to_the_next_valence_band_eV": 0.35}, "ground_state": {"method": "r²SCAN+rVV10", "program": "dft", "energy_above_hull_meV_per_atom": 52, "magnetic_order": "none"}, "notes_on_the_results": {"notes": ["The remaining notes are on the crystal's structure and ground state.", "The crystal's relaxation moved far from the starting structure.", "The crystal's strongest bonds, judged by their lengths, formed layers before its relaxation, and now form a three-dimensional network."]}, "run_times": {"this_property": ["r²SCAN+rVV10 single point with band energies, 2 runs (9 atoms, 75 k-points): 15 s (bands at 30 k-points) and 19 s (bands at 43 k-points) on 4 vCPUs (Intel Xeon).", "r²SCAN+rVV10 single point with band energies, 4 runs (9 atoms, 75 k-points): from 15 s (bands at 126 k-points) to 42 s (bands at 320 k-points) on 16 vCPUs (Intel Xeon), summing to 1.9 min.", "BoltzTraP2, band interpolation and Boltzmann transport (9 atoms, 3 bands, 322 irreducible k-points): 8 s on 4 vCPUs (Intel Xeon).", "Together these used 32 vCPU-minutes."]}}